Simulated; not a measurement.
{"formula": "Ca3BiP", "space_group": "Pm-3m", "property": "spin–orbit splittings at the band edges", "method": {"name": "r²SCAN with spin–orbit coupling", "program": "dft", "known_error": "In our tests on 11 semiconductors with no atom heavier than tellurium, r²SCAN's split-off energies were typically 5% under the measured ones (in Carrier and Wei, arXiv:cond-mat/0403409), while its gaps are usually too narrow, and its spin splittings have had only one test against measurement (Sakano et al., arXiv:1205.3005)."}, "notes": ["The bands, and so the gap, were made self-consistent with spin–orbit coupling, with no atom moved.", "The crystal has an inversion, which with time reversal keeps every level twofold, so no band's spins are split.", "The remaining notes are on the crystal's structure and ground state.", "The ground state's two gaps alone don't show whether spin–orbit coupling has inverted the bands.", "Without spin–orbit coupling, the gap in r²SCAN+rVV10 of a compound of Pb, Bi or Po can be far wider than the real one, as it is in PbTe and Bi₂Te₃.", "With spin–orbit coupling a gap in r²SCAN+rVV10 is usually too narrow, unless the bands are inverted, so it needn't be nearer the real one than the gap without."], "caution": "Some of these results are doubtful; see the notes after them.", "values": {"r²SCAN_gap_without_the_coupling_eV": 0.67, "r²SCAN_gap_with_the_coupling_eV": 0.28, "valence_top_at": "Γ", "conduction_bottom_at": "Γ", "valence_split_off_energy_eV": 1.26, "valence_spin_splitting_meV": 0, "valence_spin_splitting_coefficient_α_eV_Å": 0, "conduction_spin_splitting_meV": 0, "conduction_spin_splitting_coefficient_α_eV_Å": 0}, "structure": {"cell": {"a": 5.386}, "sites": [["Ca", "3c", 0, 0.5, 0.5], ["Bi", "1a", 0, 0, 0], ["P", "1b", 0.5, 0.5, 0.5]], "relaxed_in": "r²SCAN+rVV10", "starting_structure": "a calculated one from the Materials Project"}, "ground_state": {"method": "r²SCAN+rVV10", "program": "dft", "energy_above_hull_meV_per_atom": 81, "magnetic_order": "none"}, "notes_on_the_results": {"notes": ["In so narrow a gap the coupling may have inverted the bands, which this calculation doesn't check.", "Without the coupling, the valence edge at Γ is a threefold level. With it, the edge there is fourfold, counting spins, and a twofold level lies 1.26 eV lower, which is the split-off energy.", "Without the coupling, the conduction edge isn't a threefold level that lies clear of the other bands, so it gets no split-off energy.", "The remaining notes are on the crystal's structure and ground state.", "The crystal lies 81 meV per atom above another structure of this formula, one from OQMD in space group Pnma."]}, "run_times": {"this_property": ["r²SCAN single point, 2 runs (5 atoms): 5 s (54 k-points) and 6 s (256 k-points) on 4 vCPUs (AMD EPYC).", "r²SCAN single point with band energies, 2 runs (5 atoms, 128 k-points): 6 s (bands at 2 k-points) and 11 s (bands at 48 k-points) on 4 vCPUs (AMD EPYC).", "r²SCAN+SOC single point with band energies (5 atoms, 5×5×5 k-mesh, with a search for the band edges over many further k-points): 6 s on 16 vCPUs (AMD EPYC).", "Together these used 3.5 vCPU-minutes."]}}